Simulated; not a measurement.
{"formula": "Ba2SrGa2Si2", "space_group": "Immm", "property": "electric field gradients and quadrupole couplings", "method": {"name": "r²SCAN", "program": "dft", "known_error": "In our tests on 74 crystals, 83 quadrupole couplings of various elements lay typically 10% from the measured ones, and within 25% four times in five, though small ones can be far off."}, "notes": ["The gradients are for atoms at rest. Vzz is the tensor's principal value of largest size. A coupling is the size of eQVzz/h, for the isotope's tabulated quadrupole moment Q (Stone, IAEA, INDC(NDS)-0833, 2021)."], "caution": "Some of these results are doubtful; see the notes after them.", "values": {"sites": {"Ba": {"Vzz_1e21_V_per_m2": -1.62, "asymmetry": 0.03, "isotope": "137Ba", "quadrupole_coupling_size_MHz": 9.26, "highest_NQR_line_MHz": 4.63}, "Sr": {"Vzz_1e21_V_per_m2": 1.85, "asymmetry": 0.67, "isotope": "87Sr", "quadrupole_coupling_size_MHz": 13.6, "highest_NQR_line_MHz": 2.19}, "Ga": {"Vzz_1e21_V_per_m2": 4.0, "asymmetry": 0.75, "Vzz_axis": "along b", "isotope": "69Ga", "quadrupole_coupling_size_MHz": 16.5, "highest_NQR_line_MHz": 9.02}, "Si": {"Vzz_1e21_V_per_m2": 1.57, "asymmetry": 0.98}}}, "structure": {"cell": {"a": 4.223, "b": 4.905, "c": 19.766}, "sites": [["Ba", "4i", 0, 0, 0.1826], ["Sr", "2b", 0, 0.5, 0.5], ["Ga", "4j", 0.5, 0, 0.4385], ["Si", "4i", 0, 0, 0.3708]], "relaxed_in": "r²SCAN", "starting_structure": "a calculated one, made by putting other elements into a structure from the Materials Project or the Crystallography Open Database and relaxing it with the learned potential PET-OMat"}, "ground_state": {"method": "r²SCAN", "program": "dft", "energy_above_hull_meV_per_atom": 2, "magnetic_order": "none"}, "notes_on_the_results": {"notes": ["By Löwdin's projections, Ga's p orbital along the axis of Vzz holds 0.80 electrons, and the two across it 0.74 each on average. These counts move charge from anions to cations, so they compare only between sites with like neighbours, and to about 0.03 electron. In our tests an imbalance of under 0.2 electron followed the gradient poorly.", "At Ba, Sr and Si, a coarser mesh of k-points may change the gradient by up to a quarter, or by 0.04 × 10²¹ V/m² where it is small.", "Where the asymmetry is near 1, Vzz's sign and axis say little."]}, "run_times": {"this_property": ["r²SCAN single point with electric field gradients, 2 runs (7 atoms): 13 s (1,125 k-points) and 16 s (2,160 k-points) on 16 vCPUs (AMD EPYC).", "r²SCAN single point (7 atoms, 480 k-points): 21 s on 4 vCPUs (AMD EPYC).", "Together these used 9.1 vCPU-minutes."]}}